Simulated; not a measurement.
{"formula": "YPtAu2", "space_group": "Cmcm", "property": "relaxed structure and formation energy", "method": {"name": "r²SCAN", "program": "dft", "known_error": "On alloys and other crystals with few anions or none in our tests, it missed measured formation enthalpies by 0.05 eV per atom and volumes by 1.5% on average. Its competing phases and elements may have used any of our builds. Put on one zero, their energies agreed within 0.13 meV per atom in nine of ten, but about one magnetic run in fifty ended in another state."}, "notes": ["A learned potential took the relaxation's first steps, and DFT finished it. No distortion of lower symmetry was looked for, except any that an order of spins or orbitals brings, so the crystal may be unstable against one.", "The values with spin–orbit coupling rest on a further run, with no atom moved. All the others leave it out.", "The hull is built from a list of measured and predicted phases of these elements, in the same method. Most of those were relaxed by a learned potential and then loosely by DFT, which in a few left the potential's cell as it was.", "In our tests the cohesive energies of 22 transition metals missed by 0.4 eV per atom on average, and a compound carries its elements' errors in proportion.", "The states at the Fermi level are averaged over about 0.1 eV.", "The formation energy is relative to hcp Y (ferromagnetic in r²SCAN, unlike the real metal; the moments lower that metal by about 40 meV per Y atom), fcc Pt and fcc Au.", "Our list of phases has no other structure of this formula, so none was compared."], "values": {"formation_energy_eV_per_atom": -0.788, "energy_above_hull_meV_per_atom": 78, "cohesive_energy_eV_per_atom": 4.95, "band_gap_eV": 0.0, "states_at_fermi_level_per_eV_per_atom": 0.32, "unenhanced_sommerfeld_coefficient_mJ_per_K2_per_mol_of_atoms": 0.74, "density_g_per_cm3": 14.06, "volume_Å3_per_atom": 20.01, "magnetic_order": "none", "formation_energy_with_spin_orbit_eV_per_atom": -0.783, "band_gap_with_spin_orbit_eV": 0.0, "states_at_fermi_level_with_spin_orbit_per_eV_per_atom": 0.33, "dimensions_of_bonding": 3, "is_polar": false, "nearest_neighbours_Å": {"Au–Au": 2.74, "Pt–Au": 2.74, "Y–Pt": 2.9}, "neighbours": {"Y": "3 Pt (2 at 2.90 and 1 at 2.94 Å) and 10 Au (4 at 3.20, 4 at 3.23 and 2 at 3.39 Å)", "Pt": "6 Au (2 at 2.74 and 4 at 2.76 Å) and 3 Y (2 at 2.90 and 1 at 2.94 Å)", "Au": "4 Au (1 at 2.74, 1 at 2.99 and 2 at 3.28 Å), 3 Pt (1 at 2.74 and 2 at 2.76 Å) and 5 Y (2 at 3.20, 2 at 3.23 and 1 at 3.39 Å) [distorted cuboctahedron]"}, "lowest_mixture_of_other_formulas": [{"formula": "YAu3", "space_group": "Pmmn", "share_of_atoms": 0.6, "formation_energy_eV_per_atom": -0.759, "structure_is_from": "the Materials Project"}, {"formula": "Y2Pt5Au", "space_group": "Pbam", "share_of_atoms": 0.4, "formation_energy_eV_per_atom": -1.029, "structure_is_from": "Alexandria"}], "energy_above_that_mixture_meV_per_atom": 78}, "structure": {"cell": {"a": 4.156, "b": 9.927, "c": 7.761}, "sites": [["Y", "4c", 0, 0.0627, 0.25], ["Pt", "4c", 0, 0.7667, 0.25], ["Au", "8f", 0, 0.3695, 0.0571]], "relaxed_in": "r²SCAN", "before_relaxation": {"source": "a calculated one from the Alexandria database", "space_group": "Cmcm", "cell": {"a": 4.212, "b": 9.917, "c": 7.874}, "sites": [["Y", "4c", 0, 0.0624, 0.25], ["Pt", "4c", 0, 0.7664, 0.25], ["Au", "8f", 0, 0.3678, 0.057]]}}, "notes_on_the_results": {"notes": ["No lower state came from starting with parallel spins."]}, "run_times": {"relaxation_and_ground_state": ["The learned potential PET-MAD, first guess at the structure, which DFT may not use (8 atoms): 9 s on 4 vCPUs (AMD EPYC).", "r²SCAN single point, 5 runs (8 atoms): from 5 s (240 k-points, light settings) to 13 s (600 k-points) on 4 vCPUs (AMD EPYC), summing to 44 s.", "r²SCAN relaxation (8 atoms, 240 k-points, 5 steps): 6 s on 16 vCPUs (AMD EPYC).", "r²SCAN single point with band energies (8 atoms, 288 k-points, bands at 270 k-points): 7 s on 16 vCPUs (AMD EPYC).", "r²SCAN single point with density of states (8 atoms, 108 k-points, 864-point k-mesh for the density of states): 18 s on 4 vCPUs (AMD EPYC).", "r²SCAN+SOC single point with density of states (8 atoms, 108 k-points, 864-point k-mesh for the density of states): 21 s on 16 vCPUs (AMD EPYC).", "Together these used 14 vCPU-minutes."]}}